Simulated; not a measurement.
{"subject": "Diffusion of Ag along the coincidence interface of Ru(0001) with Ta-terminated WC-type TaN(0001)", "series": ["Solutes and the host's own atoms diffusing along the coincidence interface of Ru(0001) with Ta-terminated WC-type TaN(0001), in which the moving element changes", "Diffusion of Ag along interfaces of Ru (hcp), in which the liner or cap changes"], "method": "Plane-wave PAW r²SCAN, at a cutoff of 510 eV, with no spin–orbit coupling, zero-point energy, tunnelling or entropy. The periodic cell has 187 sites and one defect, 10.8 Å from its images. Its size is fixed, as are the atoms at its second interface, 13.0 Å away through the Ru and 10.9 Å on the other side. The perfect crystal's cell has 96 sites, and meshes that are about as dense. A learned potential proposed the defect's forms and the hops between them, some of several atoms at once, from 4.5 Å into the Ru, where heights are negative, to 1.0 Å beyond the interface. The guest wasn't tried on the sites of the TaN or inside that, where it may lie lower. An optimiser of ours then relaxed on r²SCAN's forces the forms that might be lowest, and the forms and saddles of the lowest routes, aiming at 0.03 eV/Å, on 4 k-points and with a Gaussian smearing of 0.25 eV. Those runs had no spin. It passed by those of the host's hops that the potential, corrected by the case's DFT results, put about 0.3 eV or more under their route's top. Hops in which atoms pass from site to site in a ring round the cell were left out. Each relaxed hop was traced from end to end, in steps that move no atom by more than about 1 Å, so a short one may have no points but its ends and its top. No frequencies were calculated. Each energy is a single point on 25 k-points, with a search for lower electronic states, extrapolated from a smearing of 0.15 eV. There the program solves a few k-points and interpolates to the rest, and the search's trials take a coarser mesh. The other methods are such single points on r²SCAN's deciding structures, on 25 k-points, scaled to their own volume of Ru: PBEsol (480 eV, lengths × 0.9954) and RPBE (480 eV, lengths × 1.0116). Lengths, charges and moments are r²SCAN's. A route is a chain of hops that carries Ag on without end, at least partly along the named direction, and its migration barrier is its highest point over that defect's lowest form. A guest and its vacancy or extra atom travel together, within about half the cell's width, so routes on which they part are left out. Each activation energy counts from the lowest state in its own cell, so where the interface binds the mover it can have a higher one than the crystal and still carry more. An activation energy adds the cost of forming that defect from the lowest state of Ag in the same cell, with the host's atoms taken from or given to the perfect crystal.", "known_errors": "In random cases without a gap, a second search, twice as hard and on another potential, changed the easiest direction's value by 0.03 eV on average (2% of the mean value), and by over 0.1 eV in 4 of 32, and the other direction's by 0.02 eV on average (1% of the mean value), and by over 0.1 eV in 3 of 32. In tests, mostly of metals' grain boundaries, a new search in a cell of about twice the area changed the easiest direction's value by 0.15 eV on average (8% of the mean value), and by over 0.1 eV in 7 of 12, and the other direction's by 0.13 eV on average (6% of the mean value), and by over 0.1 eV in 3 of 11. One ordered boundary or interface at 0 K isn't a real one, which is more disordered and has many routes.", "lab_check": "This sort missed its lab check, of activation energies along wires' interfaces. Differences between liners or caps were off by 0.39 eV, or 128% of their measured size. Real liners and caps are often amorphous, and ours are crystals.", "clean_interface": {"method": "r²SCAN", "surface_cells_of_wire_and_partner": [16, 13], "angle_between_their_shortest_lattice_vectors_deg": 13.9, "wire_strain_percent": 0, "partner_principal_strains_percent": [2.2, 2.2], "wire_thickness_A": 13.0, "partner_thickness_A": 10.9, "wire_atoms_in_a_full_layer": 16, "wire_atoms_added_at_the_interface": 0, "wires_outer_layers": [{"atoms": 16, "spacing_from_the_partners_first_layer_A": 2.29}], "pairs_across_the_interface": {"Ru-N": {"shortest_A": 3.73}, "Ru-Ta": {"shortest_A": 2.5, "within_3.79_A": {"pairs_per_nm2": 53.3, "mean_A": 3.03}}}, "work_of_separation_J_m2": 5.61, "work_of_parting_one_layer_within_the_wire_J_m2": 4.87, "found_by": "learned potentials' searches over translations and the number of the wire's atoms, with the lowest forms relaxed in r²SCAN. The orientation and termination were chosen, and the interface was kept sharp."}, "doubts": ["Some of these results are doubtful; see the notes after them."], "in_the_perfect_crystal": [{"defect": "Ag on a site", "searched": {"PET-MAD": {"starts": 5, "forms": 1}, "r²SCAN": {"forms": 1}}, "forms": [{"form": "A", "Ag": {"neighbours_A": {"Ru": [2.69, 2.7, 2.7, 2.7, 2.7, 2.7, 2.74, 2.74, 2.74, 2.74, 2.74, 2.74]}, "next_atom_beyond_those_A": 3.77, "Voronoi_volume_A3": 14.2, "from_the_nearest_Ru_site_A": 0.0, "Bader_charge_e": -0.11}, "over_the_lowest_form_eV": {"r²SCAN": 0.0}}], "lowest_form_over_the_lowest_state_of_Ag_here_eV": {"r²SCAN": 0.0, "PBEsol": 0.0, "RPBE": 0.0}}, {"defect": "Ag in place of Ru, with one Ru vacancy", "searched": {"PET-MAD": {"starts": 40, "forms": 11, "paths": 35}, "r²SCAN": {"forms": 4, "paths": 3, "further_tops_looked_at": 1}}, "forms": [{"form": "A", "Ag": {"neighbours_A": {"Ru": [2.65, 2.66, 2.69, 2.69, 2.72, 2.74, 2.74, 2.76, 2.77, 2.78, 2.78]}, "next_atom_beyond_those_A": 3.7, "Voronoi_volume_A3": 15.6, "from_the_nearest_Ru_site_A": 0.11, "Bader_charge_e": -0.11}, "emptiest_Ru_site_before_it_was_emptied": {"neighbours_A": {"Ru": [2.64, 2.64, 2.64, 2.64, 2.64, 2.64, 2.7, 2.7, 2.7, 2.7, 2.7, 2.7]}, "next_atom_beyond_those_A": 3.78, "Voronoi_volume_A3": 13.5}, "nearest_atom_to_that_site_now_A": 2.54, "Ag_to_that_A": 2.54, "over_the_lowest_form_eV": {"r²SCAN": 0.0}}, {"form": "B", "Ag": {"neighbours_A": {"Ru": [2.67, 2.67, 2.69, 2.69, 2.7, 2.71, 2.73, 2.73, 2.77, 2.78, 2.86]}, "next_atom_beyond_those_A": 3.69, "Voronoi_volume_A3": 15.5, "from_the_nearest_Ru_site_A": 0.09, "Bader_charge_e": -0.12}, "emptiest_Ru_site_before_it_was_emptied": {"neighbours_A": {"Ru": [2.64, 2.64, 2.64, 2.64, 2.64, 2.64, 2.7, 2.7, 2.7, 2.7, 2.7, 2.7]}, "next_atom_beyond_those_A": 3.78, "Voronoi_volume_A3": 13.5}, "nearest_atom_to_that_site_now_A": 2.61, "Ag_to_that_A": 2.61, "over_the_lowest_form_eV": {"r²SCAN": 0.02}}, {"form": "C", "Ag": {"neighbours_A": {"Ru": [2.69, 2.69, 2.7, 2.7, 2.7, 2.7, 2.74, 2.74, 2.74, 2.74, 2.75, 2.75]}, "next_atom_beyond_those_A": 3.77, "Voronoi_volume_A3": 14.2, "from_the_nearest_Ru_site_A": 0.0, "Bader_charge_e": -0.11}, "emptiest_Ru_site_before_it_was_emptied": {"neighbours_A": {"Ru": [2.64, 2.64, 2.64, 2.64, 2.64, 2.64, 2.7, 2.7, 2.7, 2.7, 2.7, 2.7]}, "next_atom_beyond_those_A": 3.78, "Voronoi_volume_A3": 13.5}, "nearest_atom_to_that_site_now_A": 2.61, "Ag_to_that_A": 4.68, "over_the_lowest_form_eV": {"r²SCAN": 0.35}}], "lowest_form_over_the_lowest_state_of_Ag_here_eV": {"r²SCAN": 2.43, "PBEsol": 2.66, "RPBE": 2.28}, "main_hops": [{"hop": 1, "between_forms": ["B", "B"], "atoms_that_move_A": [["Ag", 2.52]], "Ag_at_the_top": {"neighbours_A": {"Ru": [2.46, 2.51, 2.51, 2.6, 2.87, 2.87, 2.88, 2.88]}, "next_atom_beyond_those_A": 3.48, "Voronoi_volume_A3": 17.5, "Bader_charge_e": -0.04}, "top_over_its_two_ends_eV": {"r²SCAN": [1.4, 1.4]}, "top_over_the_lowest_form_eV": {"r²SCAN": 1.42}}, {"hop": 2, "between_forms": ["B", "B"], "atoms_that_move_A": [["Ru", 2.76]], "Ru_at_the_top": {"neighbours_A": {"Ru": [2.35, 2.47, 2.47, 2.79, 2.8, 2.8, 2.8], "Ag": [2.6]}, "next_atom_beyond_those_A": 3.45, "Voronoi_volume_A3": 16.8, "Bader_charge_e": 0.1}, "top_over_its_two_ends_eV": {"r²SCAN": [2.23, 2.23]}, "top_over_the_lowest_form_eV": {"r²SCAN": 2.25}}, {"hop": 3, "between_forms": ["B", "C"], "atoms_that_move_A": [["Ru", 2.63]], "Ru_at_the_top": {"neighbours_A": {"Ru": [2.4, 2.44, 2.44, 2.54, 2.8, 2.8, 2.83, 2.83]}, "next_atom_beyond_those_A": 3.46, "Voronoi_volume_A3": 16.8, "Bader_charge_e": 0.08}, "top_over_its_two_ends_eV": {"r²SCAN": [2.34, 2.01]}, "top_over_the_lowest_form_eV": {"r²SCAN": 2.36}}], "lowest_route_in_any_direction": {"hops_in_a_repeat": 5, "repeat_A": 2.7, "highest_hop": 3, "migration_barrier_eV": {"r²SCAN": 2.36, "PBEsol": 2.45, "RPBE": 2.17}}}, {"defect": "Ag as an interstitial, or on a site beside an interstitial Ru atom", "not_calculated": "The learned potential put this defect's forms, and any routes that it found, over 1 eV above another's."}], "at_the_interface": [{"defect": "Ag on a site", "searched": {"PET-MAD": {"starts": 28, "forms": 12}, "r²SCAN": {"forms": 7}}, "forms": [{"form": "A", "Ag": {"height_A": -1.05, "neighbours_A": {"Ru": [2.73, 2.73, 2.73, 2.76, 2.76, 2.76, 2.8, 2.8, 2.81], "Ta": [2.81, 2.81, 2.81]}, "next_atom_beyond_those_A": 3.71, "Voronoi_volume_A3": 15.1, "from_the_nearest_Ru_site_A": 0.04, "Bader_charge_e": -0.39}, "over_the_lowest_form_eV": {"r²SCAN": 0.0}}, {"form": "B", "Ag": {"height_A": -1.1, "neighbours_A": {"Ta": [2.64, 2.86, 3.19], "Ru": [2.68, 2.69, 2.75, 2.76, 2.77, 2.78, 2.8, 2.81, 2.81]}, "next_atom_beyond_those_A": 3.7, "Voronoi_volume_A3": 15.3, "from_the_nearest_Ru_site_A": 0.05, "Bader_charge_e": -0.34}, "over_the_lowest_form_eV": {"r²SCAN": 0.08}}, {"form": "C", "Ag": {"height_A": -1.08, "neighbours_A": {"Ta": [2.65, 2.86, 3.13], "Ru": [2.7, 2.7, 2.73, 2.73, 2.74, 2.79, 2.8, 2.82, 2.9]}, "next_atom_beyond_those_A": 3.7, "Voronoi_volume_A3": 15.3, "from_the_nearest_Ru_site_A": 0.05, "Bader_charge_e": -0.36}, "over_the_lowest_form_eV": {"r²SCAN": 0.11}}], "lowest_form_over_the_lowest_state_of_Ag_here_eV": {"r²SCAN": 0.0, "PBEsol": 0.0, "RPBE": 0.0}}, {"defect": "Ag in place of Ru, with one Ru vacancy", "searched": {"PET-MAD": {"starts": 292, "forms": 269, "paths": 435}, "r²SCAN": {"forms": 29, "paths": 13, "further_tops_looked_at": 9}}, "forms": [{"form": "A", "Ag": {"height_A": -1.13, "neighbours_A": {"Ta": [2.56, 3.02], "Ru": [2.65, 2.67, 2.72, 2.72, 2.74, 2.82, 2.96, 2.98]}, "next_atom_beyond_those_A": 3.46, "Voronoi_volume_A3": 16.8, "from_the_nearest_Ru_site_A": 0.39, "Bader_charge_e": -0.33}, "emptiest_Ru_site_before_it_was_emptied": {"height_A": -1.25, "neighbours_A": {"Ta": [2.5], "Ru": [2.56, 2.6, 2.63, 2.64, 2.64, 2.64, 2.71, 2.73, 2.79]}, "next_atom_beyond_those_A": 3.45, "Voronoi_volume_A3": 14.2}, "nearest_atom_to_that_site_now_A": 2.25, "Ag_to_that_A": 2.25, "over_the_lowest_form_eV": {"r²SCAN": 0.0}}, {"form": "B", "Ag": {"height_A": -1.09, "neighbours_A": {"Ta": [2.61, 2.89, 3.1], "Ru": [2.66, 2.68, 2.68, 2.7, 2.78, 2.84, 2.98, 2.99]}, "next_atom_beyond_those_A": 3.54, "Voronoi_volume_A3": 16.5, "from_the_nearest_Ru_site_A": 0.09, "Bader_charge_e": -0.41}, "emptiest_Ru_site_before_it_was_emptied": {"height_A": -1.25, "neighbours_A": {"Ta": [2.5], "Ru": [2.56, 2.6, 2.63, 2.64, 2.64, 2.64, 2.71, 2.73, 2.79]}, "next_atom_beyond_those_A": 3.45, "Voronoi_volume_A3": 14.2}, "nearest_atom_to_that_site_now_A": 2.31, "Ag_to_that_A": 2.62, "over_the_lowest_form_eV": {"r²SCAN": 0.0}}, {"form": "C", "Ag": {"height_A": -1.12, "neighbours_A": {"Ta": [2.61, 2.92], "Ru": [2.69, 2.69, 2.71, 2.71, 2.73, 2.75, 2.84, 2.97]}, "next_atom_beyond_those_A": 3.35, "Voronoi_volume_A3": 16.4, "from_the_nearest_Ru_site_A": 0.11, "Bader_charge_e": -0.35}, "emptiest_Ru_site_before_it_was_emptied": {"height_A": -1.25, "neighbours_A": {"Ta": [2.5], "Ru": [2.56, 2.6, 2.63, 2.64, 2.64, 2.64, 2.71, 2.73, 2.79]}, "next_atom_beyond_those_A": 3.45, "Voronoi_volume_A3": 14.2}, "nearest_atom_to_that_site_now_A": 2.29, "Ag_to_that_A": 2.62, "over_the_lowest_form_eV": {"r²SCAN": 0.05}}, {"form": "D", "Ag": {"height_A": -1.07, "neighbours_A": {"Ru": [2.67, 2.7, 2.7, 2.72, 2.72, 2.75, 2.77, 2.78, 2.86], "Ta": [2.79, 2.8, 2.96]}, "next_atom_beyond_those_A": 3.77, "Voronoi_volume_A3": 14.9, "from_the_nearest_Ru_site_A": 0.16, "Bader_charge_e": -0.34}, "emptiest_Ru_site_before_it_was_emptied": {"height_A": -1.16, "neighbours_A": {"Ta": [2.52, 3.14, 3.21], "Ru": [2.62, 2.62, 2.63, 2.63, 2.67, 2.69, 2.74, 2.76, 2.79]}, "next_atom_beyond_those_A": 3.67, "Voronoi_volume_A3": 14.3}, "nearest_atom_to_that_site_now_A": 2.35, "Ag_to_that_A": 4.72, "over_the_lowest_form_eV": {"r²SCAN": 0.83}}, {"form": "E", "Ag": {"height_A": -1.09, "neighbours_A": {"Ru": [2.67, 2.68, 2.68, 2.71, 2.73, 2.75, 2.78, 3.07], "Ta": [2.7, 2.84, 3.01]}, "next_atom_beyond_those_A": 3.68, "Voronoi_volume_A3": 16.3, "from_the_nearest_Ru_site_A": 0.15, "Bader_charge_e": -0.37}, "emptiest_Ru_site_before_it_was_emptied": {"height_A": -1.11, "neighbours_A": {"Ru": [2.63, 2.63, 2.65, 2.65, 2.65, 2.67, 2.69, 2.74, 2.85], "Ta": [2.74, 2.75, 3.14]}, "next_atom_beyond_those_A": 3.76, "Voronoi_volume_A3": 14.3}, "nearest_atom_to_that_site_now_A": 2.52, "Ag_to_that_A": 2.52, "over_the_lowest_form_eV": {"r²SCAN": 1.03}}, {"form": "F", "Ag": {"height_A": -1.09, "neighbours_A": {"Ru": [2.68, 2.69, 2.71, 2.71, 2.74, 2.76, 2.84, 2.9], "Ta": [2.73, 2.76, 3.13]}, "next_atom_beyond_those_A": 3.71, "Voronoi_volume_A3": 16.4, "from_the_nearest_Ru_site_A": 0.06, "Bader_charge_e": -0.37}, "emptiest_Ru_site_before_it_was_emptied": {"height_A": -1.11, "neighbours_A": {"Ru": [2.63, 2.63, 2.65, 2.65, 2.65, 2.67, 2.69, 2.74, 2.85], "Ta": [2.74, 2.75, 3.14]}, "next_atom_beyond_those_A": 3.76, "Voronoi_volume_A3": 14.3}, "nearest_atom_to_that_site_now_A": 2.5, "Ag_to_that_A": 2.6, "over_the_lowest_form_eV": {"r²SCAN": 1.11}}], "lowest_form_over_the_lowest_state_of_Ag_here_eV": {"r²SCAN": 1.27, "PBEsol": 1.4, "RPBE": 1.2}, "main_hops": [{"hop": 1, "between_forms": ["E", "F"], "atoms_that_move_A": [["Ag", 2.48]], "Ag_at_the_top": {"height_A": -1.03, "neighbours_A": {"Ru": [2.53, 2.59, 2.64], "Ta": [2.57]}, "next_atom_beyond_those_A": 2.9, "Voronoi_volume_A3": 18.7, "Bader_charge_e": -0.29}, "top_over_its_two_ends_eV": {"r²SCAN": [1.21, 1.13]}, "top_over_the_lowest_form_eV": {"r²SCAN": 2.24}}, {"hop": 2, "between_forms": ["one that isn't listed", "one that isn't listed"], "atoms_that_move_A": [["Ru", 2.52]], "Ru_at_the_top": {"height_A": -0.91, "neighbours_A": {"Ru": [2.54, 2.58], "Ta": [2.56, 2.61], "Ag": [2.69]}, "next_atom_beyond_those_A": 3.03, "Voronoi_volume_A3": 18.2, "Bader_charge_e": -0.49}, "top_over_the_lowest_form_eV": {"r²SCAN": 2.32}}, {"hop": 3, "between_forms": ["one that isn't listed", "E"], "atoms_that_move_A": [["Ru", 2.75]], "Ru_at_the_top": {"height_A": -0.97, "neighbours_A": {"Ru": [2.44, 2.6, 2.87, 3.02], "Ta": [2.54, 2.79, 2.92], "Ag": [2.57]}, "next_atom_beyond_those_A": 3.14, "Voronoi_volume_A3": 16.8, "Bader_charge_e": -0.43}, "top_over_the_lowest_form_eV": {"r²SCAN": 2.35}}, {"hop": 4, "between_forms": ["E", "D"], "atoms_that_move_A": [["Ru", 2.83]], "Ru_at_the_top": {"height_A": -1.0, "neighbours_A": {"Ru": [2.44, 2.47, 2.49], "Ta": [2.45]}, "next_atom_beyond_those_A": 2.83, "Voronoi_volume_A3": 17.1, "Bader_charge_e": -0.41}, "top_over_its_two_ends_eV": {"r²SCAN": [1.39, 1.59]}, "top_over_the_lowest_form_eV": {"r²SCAN": 2.42}}], "lowest_route_along_[2-1-10]": {"hops_in_a_repeat": 31, "repeat_A": {"[2-1-10]": 5.41, "[01-10]": 9.37}, "highest_hop": 4, "migration_barrier_eV": {"r²SCAN": 2.42, "PBEsol": 2.55, "RPBE": 2.27}}, "lowest_route_along_[01-10]": {"hops_in_a_repeat": 31, "repeat_A": {"[2-1-10]": 5.41, "[01-10]": 9.37}, "highest_hop": 4, "migration_barrier_eV": {"r²SCAN": 2.42, "PBEsol": 2.55, "RPBE": 2.27}}}, {"defect": "Ag as an interstitial, or on a site beside an interstitial Ru atom", "not_calculated": "The learned potential put this defect's forms, and any routes that it found, over 1 eV above another's."}], "result": {"in the perfect crystal": {"carried_in_r²SCAN_by": "Ag in place of Ru, with one Ru vacancy", "activation_energy_eV": {"r²SCAN": 4.79, "PBEsol": 5.11, "RPBE": 4.45}}, "along [2-1-10]": {"carried_in_r²SCAN_by": "Ag in place of Ru, with one Ru vacancy", "activation_energy_eV": {"r²SCAN": 3.69, "PBEsol": 3.95, "RPBE": 3.46}}, "along [01-10]": {"carried_in_r²SCAN_by": "Ag in place of Ru, with one Ru vacancy", "activation_energy_eV": {"r²SCAN": 3.69, "PBEsol": 3.95, "RPBE": 3.46}}, "easiest_top_over_the_lowest_state_in_the_perfect_crystal_eV": {"r²SCAN": 3.02, "PBEsol": 3.26, "RPBE": 2.83}, "easiest_direction_less_the_perfect_crystal_eV": {"r²SCAN": -1.1, "PBEsol": -1.16, "RPBE": -0.99}, "with_the_segregation_energy_counted": {"about": "That difference plus the segregation energy is the change in the activation energy of the flux of Ag, while it's dilute and in equilibrium with the perfect crystal. A strongly bound one soon fills its sites, and then gains less.", "easiest_direction_less_the_perfect_crystal_eV": {"r²SCAN": -1.77, "PBEsol": -1.85, "RPBE": -1.62}, "agreement": "The methods agree on the sign. In r²SCAN, PBEsol and RPBE that flux has a lower activation energy along the interface. They span 0.23 eV, or 12% of the largest."}, "log10_rates": {"about": "The common logarithm of (kT/h) exp(−E/kT), per second, with that activation energy as E. The prefactor is assumed, and entropies and correlation are left out, so it may be off by a few powers of ten.", "at_100_C": {"easiest direction": {"r²SCAN": -36.9, "PBEsol": -40.5, "RPBE": -33.8, "spread": 6.7}, "perfect crystal": {"r²SCAN": -51.8, "PBEsol": -56.1, "RPBE": -47.2, "spread": 8.9}}, "at_400_C": {"easiest direction": {"r²SCAN": -14.5, "PBEsol": -16.4, "RPBE": -12.8, "spread": 3.6}, "perfect crystal": {"r²SCAN": -22.7, "PBEsol": -25.1, "RPBE": -20.2, "spread": 4.9}}}}, "structures": {"of": "Ag in place of Ru, with one Ru vacancy, at the interface, relaxed in r²SCAN", "cell_A": [[10.8172, 0.0, 0.0], [-5.4086, 9.368, 0.0], [-5.4086, 3.1227, 23.8692]], "interface_at_z_A": 11.93, "symbols": "N N N N N N N N N N N N N Ta Ta Ta Ta Ta Ta Ta Ta Ta Ta Ta Ta Ta Ru Ru Ru Ru Ru Ru Ru Ru Ru Ru Ru Ru Ru Ru Ru Ru Ta Ta Ta Ta Ta Ta Ta Ta Ta Ta Ta Ta Ta N N N N N N N N N N N N N Ta Ta Ta Ta Ta Ta Ta Ta Ta Ta Ta Ta Ta N N N N N N N N N N N N N Ta Ta Ta Ta Ta Ta Ta Ta Ta Ta Ta Ta Ta Ru Ru Ru Ru Ru Ru Ru Ru Ru Ru Ru Ru Ru Ru Ru Ru Ru Ru Ru Ru Ru Ru Ru Ru Ru Ru Ru Ru Ru Ru Ru Ru Ru Ru Ru Ru Ru Ru Ru Ru Ru Ru Ru Ru Ru Ru Ru Ru Ru Ru Ru Ru Ru Ru Ru Ru Ru Ru Ru Ru Ru Ru Ru Ru Ru Ru Ru Ru Ru Ru Ru Ru Ru Ru Ru Ru Ru Ru Ag", "lowest_form_A": [[-4.16, 4.31, 20.25], [-6.24, 6.51, 20.22], [3.75, 3.62, 20.25], [2.49, 8.67, 20.22], [1.67, 5.8, 20.26], [0.85, 2.87, 20.22], [0.4, 10.81, 20.25], [-0.45, 7.92, 20.26], [-1.23, 5.02, 20.26], [-7.48, 11.51, 20.22], [-2.53, 10.08, 20.22], [-3.35, 7.19, 20.22], [-5.41, 9.37, 20.2], [-2.44, 3.79, 21.71], [-4.62, 5.99, 21.71], [5.4, 3.12, 21.71], [-6.66, 8.22, 21.67], [3.34, 5.36, 21.71], [-2.89, 11.74, 21.71], [-8.73, 10.37, 21.71], [1.23, 7.56, 21.71], [0.52, 4.52, 21.71], [-5.78, 11.02, 21.67], [-0.91, 9.58, 21.71], [-1.76, 6.65, 21.71], [-3.8, 8.86, 21.67], [-4.06, 8.63, 0.07], [-0.05, 1.54, 0.07], [-1.35, 3.87, 0.1], [-2.65, 6.15, 0.1], [-1.39, 8.6, 0.1], [2.66, 1.69, 0.11], [1.4, 4.0, 0.1], [-0.0, 6.24, 0.09], [1.24, 8.59, 0.1], [5.3, 1.58, 0.25], [4.12, 3.98, 0.25], [2.72, 6.27, 0.1], [4.09, 8.56, 0.07], [8.02, 1.46, 0.11], [6.79, 3.8, 0.25], [5.54, 6.21, 0.11], [-2.58, 3.76, 13.14], [-4.69, 6.03, 13.08], [5.36, 3.13, 13.1], [-6.72, 8.23, 13.09], [3.25, 5.4, 13.05], [2.47, 2.41, 13.05], [2.03, 10.36, 13.07], [1.14, 7.54, 13.06], [0.37, 4.6, 12.91], [-5.82, 11.04, 13.08], [-0.95, 9.59, 13.07], [-1.83, 6.69, 13.1], [-3.84, 8.88, 13.09], [-4.22, 4.33, 14.56], [4.52, 6.52, 14.56], [3.69, 3.64, 14.52], [2.44, 8.68, 14.55], [1.59, 5.8, 14.48], [0.8, 2.92, 14.49], [0.35, 10.81, 14.53], [-0.51, 7.93, 14.54], [-1.3, 5.04, 14.51], [-2.11, 2.16, 14.56], [-2.56, 10.1, 14.55], [-3.42, 7.21, 14.57], [-5.46, 9.38, 14.57], [-2.53, 3.85, 15.96], [-4.62, 6.01, 15.96], [5.36, 3.13, 15.96], [-6.71, 8.18, 15.96], [3.28, 5.3, 15.94], [2.46, 2.42, 15.94], [2.03, 10.33, 15.96], [1.19, 7.46, 15.94], [0.38, 4.58, 15.9], [-5.86, 11.06, 15.95], [-0.89, 9.62, 15.95], [-1.72, 6.72, 15.96], [-3.79, 8.9, 15.96], [-4.19, 4.32, 17.4], [-6.28, 6.49, 17.39], [3.71, 3.62, 17.39], [2.45, 8.65, 17.39], [1.63, 5.78, 17.38], [0.81, 2.9, 17.37], [0.38, 10.81, 17.39], [-0.45, 7.93, 17.39], [-1.27, 5.04, 17.38], [-7.52, 11.53, 17.39], [-2.53, 10.1, 17.39], [-3.36, 7.2, 17.39], [-5.44, 9.38, 17.38], [-2.51, 3.84, 18.83], [-4.59, 6.0, 18.83], [5.39, 3.12, 18.83], [-6.68, 8.17, 18.81], [3.31, 5.3, 18.82], [-2.93, 11.78, 18.82], [-8.76, 10.33, 18.82], [1.22, 7.45, 18.83], [0.41, 4.57, 18.82], [-5.84, 11.06, 18.81], [-0.86, 9.61, 18.83], [-1.68, 6.72, 18.83], [-3.76, 8.89, 18.81], [-5.39, 9.36, 2.24], [-1.36, 2.3, 2.25], [-2.67, 4.66, 2.28], [-4.01, 7.04, 2.27], [-2.7, 9.4, 2.26], [1.34, 2.34, 2.26], [0.02, 4.67, 2.23], [-1.34, 7.02, 2.22], [-0.0, 9.36, 2.28], [4.04, 2.36, 2.33], [2.73, 4.7, 2.27], [1.38, 7.02, 2.23], [2.73, 9.33, 2.27], [6.78, 2.29, 2.32], [5.47, 4.69, 2.33], [4.12, 7.01, 2.26], [4.1, 8.57, 4.38], [8.15, 1.52, 4.39], [6.82, 3.88, 4.41], [5.47, 6.24, 4.4], [-4.01, 8.59, 4.38], [0.03, 1.54, 4.39], [-1.31, 3.88, 4.37], [-2.65, 6.24, 4.38], [-1.32, 8.58, 4.37], [2.72, 1.55, 4.38], [1.39, 3.89, 4.37], [0.04, 6.23, 4.35], [1.39, 8.56, 4.37], [5.44, 1.54, 4.41], [4.1, 3.9, 4.41], [2.75, 6.24, 4.39], [2.77, 9.33, 6.56], [6.83, 2.32, 6.55], [5.48, 4.67, 6.55], [4.14, 6.99, 6.55], [-5.35, 9.35, 6.54], [-1.3, 2.31, 6.53], [-2.63, 4.68, 6.54], [-3.98, 7.02, 6.54], [-2.64, 9.36, 6.55], [1.4, 2.32, 6.55], [0.06, 4.66, 6.5], [-1.27, 7.02, 6.52], [0.07, 9.34, 6.54], [4.11, 2.32, 6.55], [2.77, 4.65, 6.53], [1.41, 6.99, 6.53], [4.15, 8.54, 8.66], [8.18, 1.5, 8.67], [6.86, 3.9, 8.65], [5.55, 6.22, 8.68], [-3.98, 8.58, 8.67], [0.04, 1.53, 8.67], [-1.24, 3.86, 8.59], [-2.59, 6.29, 8.62], [-1.27, 8.6, 8.66], [2.76, 1.55, 8.67], [1.38, 3.89, 8.62], [0.08, 6.16, 8.63], [1.44, 8.51, 8.65], [5.5, 1.54, 8.65], [4.16, 3.86, 8.66], [2.83, 6.18, 8.64], [2.77, 9.2, 10.82], [6.82, 2.32, 10.79], [5.47, 4.61, 10.88], [4.23, 6.93, 10.82], [-5.35, 9.32, 10.84], [-1.36, 2.28, 10.82], [-3.88, 7.09, 10.86], [-2.61, 9.44, 10.83], [1.3, 2.41, 10.79], [-1.02, 7.16, 10.79], [0.17, 9.42, 10.76], [4.21, 2.28, 10.83], [2.78, 4.52, 10.74], [1.49, 6.74, 10.74], [-2.38, 4.8, 10.81]], "top_of_the_easiest_route_A": [[-4.16, 4.31, 20.25], [-6.24, 6.51, 20.22], [3.75, 3.62, 20.25], [2.49, 8.67, 20.22], [1.67, 5.8, 20.26], [0.85, 2.87, 20.22], [0.4, 10.81, 20.25], [-0.45, 7.92, 20.26], [-1.23, 5.02, 20.26], [-7.48, 11.51, 20.22], [-2.53, 10.08, 20.22], [-3.35, 7.19, 20.22], [-5.41, 9.37, 20.2], [-2.44, 3.79, 21.71], [-4.62, 5.99, 21.71], [5.4, 3.12, 21.71], [-6.66, 8.22, 21.67], [3.34, 5.36, 21.71], [-2.89, 11.74, 21.71], [-8.73, 10.37, 21.71], [1.23, 7.56, 21.71], [0.52, 4.52, 21.71], [-5.78, 11.02, 21.67], [-0.91, 9.58, 21.71], [-1.76, 6.65, 21.71], [-3.8, 8.86, 21.67], [-4.06, 8.63, 0.07], [-0.05, 1.54, 0.07], [-1.35, 3.87, 0.1], [-2.65, 6.15, 0.1], [-1.39, 8.6, 0.1], [2.66, 1.69, 0.11], [1.4, 4.0, 0.1], [-0.0, 6.24, 0.09], [1.24, 8.59, 0.1], [5.3, 1.58, 0.25], [4.12, 3.98, 0.25], [2.72, 6.27, 0.1], [4.09, 8.56, 0.07], [8.02, 1.46, 0.11], [6.79, 3.8, 0.25], [5.54, 6.21, 0.11], [-2.5, 3.79, 13.06], [-4.69, 5.98, 12.99], [5.33, 3.15, 13.08], [-6.69, 8.23, 13.1], [3.21, 5.36, 13.13], [2.48, 2.38, 13.08], [2.07, 10.33, 13.07], [1.15, 7.54, 13.04], [0.47, 4.55, 13.1], [-5.8, 11.02, 13.09], [-0.92, 9.59, 13.07], [-1.79, 6.66, 13.08], [-3.81, 8.85, 13.1], [-4.19, 4.31, 14.52], [4.53, 6.5, 14.55], [3.71, 3.62, 14.55], [2.45, 8.67, 14.55], [1.6, 5.8, 14.57], [0.83, 2.87, 14.56], [0.35, 10.81, 14.52], [-0.49, 7.91, 14.54], [-1.27, 5.02, 14.53], [-2.09, 2.14, 14.55], [-2.55, 10.08, 14.55], [-3.4, 7.18, 14.54], [-5.44, 9.36, 14.58], [-2.52, 3.83, 15.94], [-4.61, 6.0, 15.93], [5.38, 3.12, 15.94], [-6.69, 8.17, 15.96], [3.3, 5.29, 15.97], [2.47, 2.4, 15.96], [2.04, 10.33, 15.95], [1.2, 7.46, 15.95], [0.39, 4.57, 15.96], [-5.85, 11.05, 15.96], [-0.88, 9.6, 15.95], [-1.7, 6.71, 15.95], [-3.78, 8.88, 15.96], [-4.18, 4.32, 17.38], [-6.26, 6.48, 17.39], [3.73, 3.61, 17.4], [2.46, 8.65, 17.39], [1.64, 5.77, 17.4], [0.82, 2.89, 17.39], [0.39, 10.81, 17.39], [-0.45, 7.92, 17.39], [-1.27, 5.04, 17.39], [-7.51, 11.53, 17.39], [-2.52, 10.09, 17.39], [-3.35, 7.19, 17.39], [-5.43, 9.37, 17.39], [-2.5, 3.84, 18.82], [-4.59, 6.0, 18.82], [5.4, 3.12, 18.83], [-6.67, 8.17, 18.81], [3.32, 5.29, 18.83], [-2.92, 11.77, 18.83], [-8.76, 10.33, 18.82], [1.23, 7.45, 18.83], [0.41, 4.57, 18.84], [-5.83, 11.05, 18.81], [-0.86, 9.6, 18.83], [-1.68, 6.71, 18.83], [-3.76, 8.88, 18.81], [-5.4, 9.37, 2.24], [-1.37, 2.31, 2.25], [-2.68, 4.67, 2.27], [-4.02, 7.05, 2.26], [-2.71, 9.41, 2.25], [1.33, 2.35, 2.26], [0.01, 4.68, 2.22], [-1.34, 7.03, 2.23], [-0.01, 9.36, 2.27], [4.03, 2.37, 2.32], [2.72, 4.7, 2.28], [1.37, 7.02, 2.23], [2.72, 9.33, 2.26], [6.77, 2.3, 2.32], [5.46, 4.7, 2.33], [4.11, 7.02, 2.24], [4.09, 8.58, 4.38], [8.14, 1.53, 4.38], [6.8, 3.9, 4.39], [5.45, 6.26, 4.38], [-4.03, 8.6, 4.38], [0.02, 1.56, 4.37], [-1.32, 3.9, 4.37], [-2.67, 6.25, 4.38], [-1.33, 8.59, 4.38], [2.7, 1.57, 4.39], [1.36, 3.91, 4.37], [0.03, 6.24, 4.36], [1.38, 8.57, 4.37], [5.43, 1.55, 4.41], [4.08, 3.91, 4.4], [2.74, 6.25, 4.38], [2.74, 9.34, 6.53], [6.81, 2.34, 6.52], [5.45, 4.69, 6.51], [4.12, 7.02, 6.52], [-5.37, 9.38, 6.54], [-1.33, 2.33, 6.52], [-2.66, 4.7, 6.52], [-4.01, 7.03, 6.54], [-2.67, 9.38, 6.54], [1.37, 2.36, 6.56], [0.03, 4.68, 6.53], [-1.29, 7.04, 6.53], [0.05, 9.36, 6.52], [4.08, 2.32, 6.51], [2.74, 4.68, 6.54], [1.41, 7.0, 6.54], [4.13, 8.59, 8.66], [8.14, 1.5, 8.62], [6.8, 3.96, 8.57], [5.52, 6.21, 8.66], [-4.0, 8.62, 8.65], [0.02, 1.56, 8.64], [-1.37, 3.87, 8.62], [-2.61, 6.31, 8.63], [-1.29, 8.64, 8.64], [2.71, 1.58, 8.66], [1.39, 3.95, 8.7], [0.09, 6.22, 8.64], [1.44, 8.51, 8.62], [5.48, 1.56, 8.6], [4.12, 3.84, 8.57], [2.84, 6.22, 8.66], [2.75, 9.13, 10.85], [4.3, 7.05, 10.81], [-5.34, 9.43, 10.84], [-1.41, 2.3, 10.8], [-2.78, 4.87, 10.77], [-3.82, 7.16, 10.84], [-2.68, 9.48, 10.83], [1.29, 2.44, 10.83], [-0.28, 4.69, 10.73], [-0.99, 7.22, 10.78], [0.22, 9.4, 10.77], [4.16, 2.17, 10.79], [4.0, 4.63, 10.94], [1.68, 6.25, 10.96], [6.77, 2.52, 10.83]]}, "notes_on_the_results": {"doubts": ["For Ag in place of Ru, with one Ru vacancy, at the interface: the host can rebuild around it into a structure that is 0.64 eV lower in r²SCAN, at the relaxations' settings. That was set aside, so its forms here are only metastable, and a route through rebuilt ones might have a lower top."]}, "run_times": ["search for forms and paths on the learned potential PET-MAD, 17 runs (95 to 187 atoms): 2 to 2,377 s each on 8 vCPUs (AMD EPYC, Intel Xeon).", "search for forms and paths on the learned potential PET-MAD, 2 runs (186 to 188 atoms): 3,882 to 6,222 s each on 16 vCPUs (AMD EPYC, Intel Xeon).", "force constants on the learned potential PET-MAD, from which DFT's optimiser starts, 18 runs (186 to 187 atoms): 60 to 305 s each on 8 vCPUs (AMD EPYC, Intel Xeon).", "r²SCAN relaxations of forms, paths and saddles in the DFT code, 19 runs (186 to 187 atoms): 17 to 250 s each on one H100.", "r²SCAN single point, with a search for lower electronic states, in the DFT code, 13 runs (186 to 187 atoms): 94 to 127 s each on one H100.", "PBEsol stresses of the perfect crystal, for its lattice, in the DFT code (2 atoms): 13 s on 16 vCPUs (AMD EPYC).", "PBEsol single point, with a search for lower electronic states, in the DFT code, 4 runs (186 to 187 atoms): 46 to 48 s each on one H100.", "RPBE stresses of the perfect crystal, for its lattice, in the DFT code (2 atoms): 13 s on 16 vCPUs (AMD EPYC).", "RPBE single point, with a search for lower electronic states, in the DFT code, 4 runs (186 to 187 atoms): 49 to 68 s each on one H100.", "r²SCAN single point, with a search for lower electronic states, in the DFT code (187 atoms): 1,473 s on 16 vCPUs (AMD EPYC).", "PBEsol single point, with a search for lower electronic states, in the DFT code (187 atoms): 732 s on 16 vCPUs (AMD EPYC).", "RPBE single point, with a search for lower electronic states, in the DFT code (187 atoms): 867 s on 16 vCPUs (AMD EPYC).", "r²SCAN relaxations of forms, paths and saddles in the DFT code, 7 runs (95 to 96 atoms): 205 to 790 s each on 8 vCPUs (AMD EPYC 9755).", "r²SCAN single point, with a search for lower electronic states, in the DFT code, 8 runs (95 to 96 atoms): 584 to 2,153 s each on 8 vCPUs (AMD EPYC, AMD EPYC 9755, Intel Xeon).", "PBEsol single point, with a search for lower electronic states, in the DFT code, 5 runs (95 to 96 atoms): 355 to 588 s each on 8 vCPUs (AMD EPYC, AMD EPYC 9755, Intel Xeon).", "RPBE single point, with a search for lower electronic states, in the DFT code, 5 runs (95 to 96 atoms): 338 to 776 s each on 8 vCPUs (AMD EPYC, Intel Xeon)."]}